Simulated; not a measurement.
{"formula": "V2Fe3Zn2", "space_group": "Cmmm", "property": "Bader charges", "method": {"name": "r²SCAN, with Bader's analysis of the density", "program": "our DFT code", "known_error": "In our tests on over 100 crystals, our DFT code's and VASP's mean charges of an element differed by 0.01 e in the median, and by about 0.3 e at most, in perchlorates, where our DFT code's match a calculation with all the electrons."}, "notes": ["Sites are numbered by element in the order of the structure's list, and are given only where an element's atoms differ by 0.05 e or more.", "A Bader charge is not an oxidation state: in a salt it's usually smaller, and in an alloy it also counts how the atoms share the space.", "Our own script averages the atoms' charges, and gives any maximum of the density on a bond between two like atoms of a non-metal or metalloid to those atoms.", "Electrons between the atoms, as in an electride, count as an atom's unless the density has a maximum there.", "The remaining notes are on the crystal's structure and ground state.", "r²SCAN puts the magnetic metals Cr, Fe and Co too low in energy beside many of their compounds, so one that has been made can seem unstable, most of all where that element is among its competing phases.", "r²SCAN can give a metal moments that are too large, or that the real one lacks, and can choose the wrong order."], "values": {"mean_charges_e": {"V": 0.85, "Fe": -0.51, "Zn": -0.08}, "charges_of_unlike_sites_e": {"Fe1": -0.75, "Fe2": -0.39}, "mean_basin_volumes_Å3": {"V": 10.3, "Fe": 13.9, "Zn": 15.1}}, "structure": {"cell": {"a": 2.961, "b": 21.174, "c": 2.953}, "sites": [["V", "4i", 0, 0.0694, 0], ["Fe", "2c", 0.5, 0, 0.5], ["Fe", "4j", 0, 0.3679, 0.5], ["Zn", "4i", 0, 0.2013, 0]], "relaxed_in": "r²SCAN", "starting_structure": "a calculated one from the Alexandria database"}, "ground_state": {"method": "r²SCAN", "program": "our DFT code", "energy_above_hull_meV_per_atom": 149, "magnetic_order": "antiferromagnetic"}, "run_times": {"this_property": ["Our DFT code, r²SCAN single point with Bader charges (14 atoms, 520 k-points, spin-polarised): 43 s on 16 vCPUs (AMD EPYC)."]}}